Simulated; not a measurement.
{"formula": "BaSnO3", "space_group": "Pm-3m", "property": "point defect", "of": {"defect": "F on O's site"}, "method": {"name": "HSE06 supercell at one k-point, with the atoms relaxed from where r²SCAN left them after a search in PBEsol, and corrected for its size, with r²SCAN's changes of energy in a larger supercell of 130 atoms", "program": "VASP 6.6.1, with our DFT code for the band gap and the permittivities, and pydefect 0.10.1 for the correction", "known_error": "Twenty donors' levels were 0.13 eV from measured ones on average, but the eight deeper than 0.1 eV were 0.3 off and the worst 1.2; those tests had no larger supercell and no relaxation in the hybrid."}, "notes": ["Charges from +1 to −1 were calculated, in a supercell of 60 atoms whose images lie 10.1 Å apart. There, at one mean-value k-point, away from Γ, VASP relaxed six defect structures with PBEsol, and then, with r²SCAN, the best at each charge that the defect held. A relaxation stops, often at its first step in the second functional, once it is predicted to gain under 4 meV more in the first or 8 meV in the second, and that gain is counted. One that runs out of steps may have up to 50 meV left. The size correction (after Kumagai and Oba) uses a static permittivity of 18.3.", "Only the nearest neighbours are listed, so longer bonds may be left out.", "The remaining notes are on the crystal's structure and ground state.", "The gap of an oxide of Zn, Cd, In or tetravalent Sn in r²SCAN is often half the real one."], "caution": "Some of these results are doubtful; see the notes after them.", "structure": {"cell": {"a": 4.131}, "sites": [["Ba", "1a", 0, 0, 0], ["Sn", "1b", 0.5, 0.5, 0.5], ["O", "3c", 0, 0.5, 0.5]], "relaxed_in": "r²SCAN", "starting_structure": "a measured one from the Crystallography Open Database"}, "values": {"host_band_gap_eV": 2.51, "stable_charges": [1, 0], "further_charges_may_be_stable": true, "transition_levels": [{"charges": "+1/0", "above_valence_band_eV": 2.51, "below_conduction_band_eV": 0.0, "kind": "shallow donor"}]}, "ground_state": {"method": "r²SCAN", "program": "our DFT code", "energy_above_hull_meV_per_atom": 0, "magnetic_order": "none"}, "notes_on_the_results": {"notes": ["VASP then relaxed the perfect cell and two of the defect's structures in HSE06, on the same lattice. The perfect cell's atoms hardly moved. The valence-band top is the perfect cell's highest level, moved by r²SCAN's step from its k-point to the true top, and the gap of 2.5 eV is HSE06's by our DFT code. These values leave out spin–orbit coupling, which hardly changes the ground state's gap.", "With r²SCAN, VASP also relaxed the states that are stable or nearly so in a larger supercell, of 130 atoms whose images lie 13.1 Å apart, and corrected them likewise. That changed their energies by −0.02 eV at +1. HSE06 wasn't run in that cell, and its energies at those charges are given the same changes.", "As the Fermi level rises through the gap, the defect's charge goes from +1 to 0. (+1/0) is shallow: no deeper state of its electron was found, and a hydrogen-like model with a calculated band mass of 0.2 free-electron masses binds it by under 0.01 eV. No negative state was found to be stable in the gap.", "Counting from the valence-band top, the study from r²SCAN's energies, in the same gap, has (+1/0) shallow, under 0.01 eV from the conduction-band bottom by a hydrogen-like model.", "At a charge of +1, it has 2 Sn at 2.20 Å and 4 Ba at 2.97 Å, where O had 2 Sn at 2.07 Å and 4 Ba at 2.92 Å.", "In HSE06 some of the charge is in a band at a charge of 0, so that state is left out.", "The defect's own relaxation in HSE06 gained 0.01 eV at +1.", "At a charge of −1 the extra electrons spread widely from each of the search's usual starting structures that settled in PBEsol, whose conduction band lies too low. So two distorted starting structures were relaxed again at a k-point where that band lies 1.35 eV higher. None gave a settled structure with those electrons localised in the gap. A DX centre isn't ruled out.", "These further numbers aren't settled. A state at a charge of 0 isn't counted, since some of the charge is in a band. If it is counted, then by HSE06's own states, at +1 and 0, (+1/0) lies 1.01 eV inside the conduction band. The energy of so spread an electron depends on the cell. At its one k-point, the perfect crystal's lowest empty level lies 1.33 eV above the conduction-band bottom, and the electron gains up to 0.15 eV by exchange with itself.", "A shallow level's depth isn't the hybrid's own, since the model takes its mass and permittivity from the study in r²SCAN. HSE06 often makes so wide a gap too narrow, by a few tenths of an eV or, in the widest, by over 2 eV, so levels may lie further from one edge or both than is given, and one just inside the true gap may be missed."]}, "run_times": {"this_property": ["Our DFT code, r²SCAN single point (5 atoms, 128 k-points): 4 s on 4 vCPUs (AMD EPYC).", "Our DFT code, HSE06 single point (5 atoms, 128 k-points): 8 s on 16 vCPUs (AMD EPYC).", "Our DFT code, r²SCAN single point with band energies (5 atoms, 256 k-points, bands at 4 k-points): 4 s on 4 vCPUs (AMD EPYC).", "Our DFT code, r²SCAN DFPT Γ-point phonons, permittivity and Born charges with their ground state (5 atoms, 256 k-points, further k-points of its own for the field's response): 19 s on 4 vCPUs (AMD EPYC).", "pydefect, finite-size charge corrections, 7 runs: 2 to 3 s each on 4 vCPUs, summing to 19 s.", "Its runs, timed or not, include those on the perfect crystal, and the semilocal search for the defect's structures."]}}